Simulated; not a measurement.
{"formula": "Zn2Te3O8", "space_group": "C2/c", "property": "the electronic and static permittivities, Born charges and optical vibrations at Γ", "method": {"name": "the dielectric response, starting from the crystal as relaxed in r²SCAN+rVV10", "program": "our DFT code", "run_in": "r²SCAN+rVV10", "as_run": ["Our DFT code calculated the response to a field by perturbation theory in r²SCAN, and the vibrations at Γ from displacements in r²SCAN+rVV10, for the relaxed crystal."], "by_quantity": ["birefringence: r²SCAN, of the electrons alone, at long wavelengths; in size", "electronic permittivity: r²SCAN", "refractive index: r²SCAN, of the electrons alone, at long wavelengths"], "in_general": "Perturbation theory gives the electronic permittivity and, except in most magnets, the Born charges. Where it can't take the ground state's functional, another stands in. Harmonic vibrations give the ions' part. Against measurements, r²SCAN's electronic permittivity was typically 5% off (HSE06's 2%), at worst 31% high or 66% low, and the top frequency 3%. Across 120 crystals, r²SCAN's static permittivity was typically 4% off below 20, and 21% above. Our DFT code gives the electrons' response and force constants. A repeat uses VASP. Our own scripts take slopes where runs give only forces or Berry phases, impose symmetry and sum rules, find the modes, and apply Gonze and Lee's formulas."}, "notes": ["Our DFT code calculated the response to a field by perturbation theory in r²SCAN, and the vibrations at Γ from displacements in r²SCAN+rVV10, for the relaxed crystal."], "structure": {"cell": {"a": 12.576, "b": 5.16, "c": 11.692, "beta": 99.48}, "sites": [["Zn", "8f", 0.2286, 0.2137, 0.3449], ["Te", "4e", 0, 0.8528, 0.25], ["Te", "8f", 0.1349, 0.2022, 0.0523], ["O", "8f", 0.0815, 0.0806, 0.3555], ["O", "8f", 0.1127, 0.1135, 0.6386], ["O", "8f", 0.1958, 0.382, 0.1881], ["O", "8f", 0.2351, 0.517, 0.4645]], "relaxed_in": "r²SCAN+rVV10", "starting_structure": "a measured one from the Crystallography Open Database"}, "values": {"electronic_permittivity": "4.15 (in r²SCAN)", "static_permittivity": 17.0, "refractive_index": "2.038 (in r²SCAN)", "birefringence": "0.247 (in r²SCAN)", "lowest_optical_vibration_at_Γ_in_cm⁻¹": 50, "highest_vibration_at_Γ_without_the_longitudinal_shift_in_cm⁻¹": 754, "highest_vibration_at_Γ_with_the_longitudinal_shift_in_cm⁻¹": 764}, "notes_on_the_results": {"notes": ["Electronic permittivity ε∞, with the ions held: 3.75 along b, and from 3.94 to 4.77 in the plane of a and c, with a mean of 4.15. Well below the gap and above the vibrations, the mean gives a refractive index of 2.038, and the birefringence is 0.247.", "Born charges in e, as means over directions, with their range over an element's sites: Zn +2.46, Te +3.83 to +3.98, O −2.34 to −1.90.", "Static permittivity, with the ions free and the cell held: 10.4 along b, and from 13.9 to 26.6 in the plane of a and c, with a mean of 17.0. Of the 12.8 that the ions add to the mean, 2.81 comes from the vibration at 215 cm⁻¹ (kinetic energy 48% O, 27% Te and 25% Zn), 1.31 from that at 256 cm⁻¹ (51% O, 38% Zn and 11% Te) and 1.24 from that at 171 cm⁻¹ (56% O, 33% Te and 11% Zn). The lowest vibration that adds 0.1 or more is at 55 cm⁻¹ (55% Te, 34% O and 10% Zn), and adds 0.25. The polar vibrations' mean frequency, weighted by what each adds and taken over inverse squares, is 157 cm⁻¹.", "Optical vibrations at Γ, without the longitudinal shift, run from 50 to 754 cm⁻¹, and number 75. The lowest one's kinetic energy is 54% Te, 26% Zn and 20% O, and the highest one's 90% O. With the field that a long polar wave brings, the highest frequency in any direction is 764 cm⁻¹."]}, "run_times": {"this_calculation": ["Our DFT code, r²SCAN+rVV10 finite-difference Γ-point phonons with their ground state (26 atoms, 24 k-points): 3.0 min on 16 vCPUs (AMD EPYC).", "Our DFT code, r²SCAN DFPT permittivity and Born charges with their ground state (26 atoms, 24 k-points, 24-point k-mesh for the density and further k-points of its own for the field's response): 21 s on 16 vCPUs (AMD EPYC).", "Together these used 54 vCPU-minutes."]}}